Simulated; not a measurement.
{"formula": "Ti2V4Zn3N3", "space_group": "C2/c", "property": "Bader charges", "method": {"name": "r²SCAN, with Bader's analysis of the density", "program": "our DFT code", "known_error": "In our tests on over 100 crystals, our DFT code's and VASP's mean charges of an element differed by 0.01 e in the median, and by about 0.3 e at most, in perchlorates, where our DFT code's match a calculation with all the electrons."}, "notes": ["A Bader charge is not an oxidation state: in a salt it's usually smaller, and in an alloy it also counts how the atoms share the space.", "Our own script averages the atoms' charges, and gives any maximum of the density on a bond between two like atoms of a non-metal or metalloid to those atoms.", "Electrons between the atoms, as in an electride, count as an atom's unless the density has a maximum there."], "structure": {"cell": {"a": 8.731, "b": 5.048, "c": 13.203, "beta": 102.68}, "sites": [["Ti", "8f", 0.0477, 0.0817, 0.8978], ["V", "8f", 0.1085, 0.4136, 0.0776], ["V", "8f", 0.2263, 0.4179, 0.4225], ["Zn", "4e", 0, 0.4746, 0.25], ["Zn", "8f", 0.2215, 0.1381, 0.2504], ["N", "4c", 0.25, 0.25, 0], ["N", "8f", 0.0809, 0.2426, 0.5]], "relaxed_in": "r²SCAN", "starting_structure": "a calculated one from the Open Quantum Materials Database"}, "values": {"mean_charges_e": {"Ti": 1.45, "V": 1.13, "Zn": -0.69, "N": -1.78}, "mean_basin_volumes_Å3": {"Ti": 10.6, "V": 9.9, "Zn": 17.1, "N": 10.0}}, "ground_state": {"method": "r²SCAN", "program": "our DFT code", "energy_above_hull_meV_per_atom": 75, "magnetic_order": "none"}, "run_times": {"this_property": ["Our DFT code, r²SCAN single point with Bader charges (24 atoms, 300 k-points): 78 s on 16 vCPUs (Intel Xeon)."]}}